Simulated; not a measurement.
{"step": "cyclo[C(CH2CH3)CH(O)CHCHCHCH]* + O* → cyclo[C(CH2CH2)CH(O)CHCHCHCH]* + OH*", "face": "Ru(10-15)", "about": "Part of a network of reactions for the thermal atomic layer deposition of Ru on itself. The slab was cut from the crystal at rev-vdW-DF2's lattice (a = 2.711, c = 4.276 Å), and is 7.2 Å thick, with its lowest 50% of atoms held. It has narrow (0001) terraces, between steps of both close-packed sorts. In rev-vdW-DF2's tests of this slab with Cl, CO and an adatom, a finer k-mesh than the energies' moved an energy of adsorption by up to 0.01 eV (0.6%), a wider cell (where the site was the same) by 0.01 eV (0.6%), and more held layers by 0.13 eV (7.0%), where the percentages are of those energies' mean size.", "method": "Plane-wave PAW DFT in our DFT code. rev-vdW-DF2 made the structures and vibrations, from starts that learned potentials proposed, and r²SCAN+rVV10, optB88-vdW and RPBE are single points on those structures. optB88-vdW is close kin to rev-vdW-DF2, so their agreement shows little, and RPBE has no dispersion, so it binds large fragments too weakly. A star marks what is adsorbed. Each fragment is alone in its cell on a clean face, where a film that grows is crowded and rough. Energies are electronic, with no zero-point energy unless they say so. The slab is Ru100, with its lowest 50 atoms held, in a cell of 1.69 nm² by 25 Å, with a dipole correction. Its k-mesh is 2×2 shifted for structures and 2×2 shifted for energies, which are extrapolated from a Gaussian smearing of 0.2 eV. Each energy had a search for lower electronic states. rev-vdW-DF2's also tested for a magnet, and the other methods have spin only where it found one. Wavenumbers are with the slab held still, so by the reduced mass the stretch of a bond to one of its atoms is too low, by up to about half where that atom is much the lighter. Reactants and products are each at their lowest found, and apart, from runs that aren't among those timed here. Atoms count as bonded within 1.22 times the sum of their covalent radii plus 0.1 Å, and hollows of different stacking aren't told apart.", "search": "The learned potential PET-MAD began 18 scans and 40 guesses with the bonds half made, and refined the lowest, which it also tried at 24 other places. Another learned potential climbed from 32 copies of the lowest tops. DFT tried 4 of the lowest paths, and a lower one may exist. Moves between sites and conformers are taken to be faster than the step. One calculator jumped between all these structures, which is the likely cause of any warning on its trajectory's energy.", "known_errors": ["Against 15 barriers of small molecules on Ru, Rh, Ir and NiAl, derived from measurements (three are those of functionals that match molecular beams, one of them RPBE), the mean absolute error was 0.41 eV (46% of the mean size) in rev-vdW-DF2, 0.50 (55%) in r²SCAN+rVV10, 0.35 (39%) in optB88-vdW and 0.16 (18%) in RPBE. On average rev-vdW-DF2 put the 7 from the gas 0.56 eV (77%) too low, the 5 splittings on the surface 0.29 eV (31%) too low and the 3 recombinations 0.28 eV (22%) too high. In rev-vdW-DF2, 29 differences between them of over 0.2 eV (0.87 on average) were 58% off, and 86% had the right sign. So rev-vdW-DF2 missed our pass mark (0.2 eV and 25%, with differences under 50% off and 85% right in sign). RPBE met it. Trends between faces are barely tested. No measured case had a halogen, a precursor or a large ligand, or was on Mo or a silicide.", "A random 162 steps were searched again on PET-MAD alone, about three times as hard and from another seed. In rev-vdW-DF2 its top was over 0.1 eV lower (about 14% of a typical barrier) in 24, and that much higher in 11. Only 10 of the lower ones were converged saddles that lead to the products, and those were at most 0.5 eV lower.", "As a test of the program alone, VASP made r²SCAN+rVV10 single points on the same structures for 1099 steps of smaller fragments without spin. Its barriers differed from our DFT code's by a mean 0.004 eV (0.6% of their mean size), and by at most 0.03."], "outcome": "The top is a saddle that was converged on DFT's forces, with a negative curvature along its mode. DFT relaxations from its two sides gave the structures before and after it. Those could stop at 0.05 eV/Å, so either may be a shelf and no true minimum.", "top_above_the_reactants_eV": {"rev-vdW-DF2": 1.63, "r²SCAN+rVV10": 1.69, "optB88-vdW": 1.7, "RPBE": 1.82, "range": "0.19 eV, 11% of their mean size (0.07 eV without RPBE)"}, "reaction_energy_eV": {"rev-vdW-DF2": 0.04, "r²SCAN+rVV10": 0.03, "optB88-vdW": 0.06, "RPBE": 0.09, "range": "0.06 eV, of values near zero (0.03 eV without RPBE)", "signs": "too near zero to tell"}, "rates": {"about": "By transition-state theory, at kT/h over the highest in free energy of the top and the two sides, with no tunnelling, diffusion or count of equivalent paths. Where two fragments meet, a constant is per site, and is to be multiplied by both coverages. The adsorbate's atoms vibrate harmonically on a rigid slab, with imaginary modes and those under 50 cm⁻¹ raised to that, which understates the entropy of what is loosely bound.", "°C": [200, 300, 400], "forward": {"rev-vdW-DF2_zero_point_change_to_the_top_eV": -0.13, "rev-vdW-DF2_prefactor_over_the_top_at_300_°C_per_s": "2.0e+12", "log10_rate_constant_per_s": {"rev-vdW-DF2": [-3.8, -0.9, 1.1], "r²SCAN+rVV10": [-4.4, -1.4, 0.6], "optB88-vdW": [-4.5, -1.5, 0.6], "RPBE": [-5.7, -2.6, -0.3], "range": [1.9, 1.7, 1.4], "range_without_RPBE": [0.7, 0.6, 0.5]}}, "backward": {"rev-vdW-DF2_zero_point_change_to_the_top_eV": -0.1, "rev-vdW-DF2_prefactor_over_the_top_at_300_°C_per_s": "2.4e+12", "log10_rate_constant_per_s": {"rev-vdW-DF2": [-3.5, -0.7, 1.2], "r²SCAN+rVV10": [-4.2, -1.3, 0.8], "optB88-vdW": [-4.0, -1.2, 0.9], "RPBE": [-4.9, -1.9, 0.2], "range": [1.4, 1.2, 1.0], "range_without_RPBE": [0.7, 0.6, 0.4]}}}, "in_rev-vdW-DF2": {"apart": {"cyclo[C(CH2CH3)CH(O)CHCHCHCH]*": "C to 1 Ru (×5); O to 2 Ru", "O*": "O to 2 Ru", "cyclo[C(CH2CH2)CH(O)CHCHCHCH]*": "C to 1 Ru (×6); O to 2 Ru", "OH*": "O to 2 Ru"}, "along_the_path": {"before": {"eV_against_the_top_on_the_structures_mesh": -1.31, "parting_C1–H3_Å": 1.11, "forming_H3–O20_Å": 2.53, "bonded": "C to 1 Ru (×5); O to 2 Ru; O to 3 Ru"}, "top": {"eV_against_the_top_on_the_structures_mesh": 0.0, "parting_C1–H3_Å": 1.43, "forming_H3–O20_Å": 1.24, "bonded": "C to 1 Ru (×6); H to 1 Ru; O to 2 Ru; O to 3 Ru"}, "after": {"eV_against_the_top_on_the_structures_mesh": -0.9, "parting_C1–H3_Å": 2.82, "forming_H3–O20_Å": 0.98, "bonded": "C to 1 Ru (×6); O to 2 Ru (×2)"}}, "at_the_top": {"bonds_to_the_slab_Å": {"C1–Ru(s)": [2.35], "H3–Ru(s)": [1.86], "C8–Ru(s)": [2.14], "C9–Ru(s)": [2.24], "C11–Ru(s)": [2.31], "C13–Ru(s)": [2.15], "C15–Ru(s)": [2.27], "O19–Ru(s)": [2.12, 2.13], "O20–Ru(s)": [2.04, 2.09, 2.19]}, "own_bonds_Å": {"C1–C5": 1.53, "C5–C8": 1.51, "C8–C9": 1.44, "C9–C11": 1.45, "C11–C13": 1.42, "C13–C15": 1.44, "C8–C17": 1.52, "C15–C17": 1.52, "C17–O19": 1.45, "H3–O20": 1.24}, "bader_charge_e": -1.61, "bader_charges_e": {"C1": -0.29, "C5": 0.07, "C8": -0.1, "C9": -0.12, "C11": -0.09, "C13": -0.11, "C15": -0.15, "C17": 0.47, "O19": -0.99, "O20": -0.95}, "work_function_eV": {"clean": 4.87, "with_it": 4.37}, "d_band_centre_of_the_bonded_atoms_when_clean_eV": -1.42, "largest_move_of_a_slab_atom_Å": 0.12, "wavenumbers_cm-1": "1337i 71 108 132 211 245 276 283 291 312 332 351 375 390 452 470 497 518 528 551 572 632 746 760 769 791 856 862 887 907 920 964 971 1006 1073 1087 1094 1121 1161 1222 1240 1243 1256 1305 1339 1367 1396 1399 1417 1437 1623 2803 2818 2906 2946 2962 2984 3044 3055 3093", "structure_Å": "C1 0.00 0.00 2.26; H2 -0.77 0.58 2.79; H3 0.28 1.23 1.59; H4 0.94 0.10 2.83; C5 -0.46 -1.46 2.27; H6 -1.41 -1.56 1.71; H7 -0.70 -1.74 3.32; C8 0.53 -2.48 1.72; C9 1.93 -2.38 2.00; H10 2.33 -1.45 2.42; C11 2.79 -3.55 2.08; H12 3.80 -3.43 2.48; C13 2.23 -4.85 1.96; H14 2.75 -5.74 2.34; C15 0.96 -4.94 1.30; H16 0.52 -5.95 1.22; C17 -0.07 -3.86 1.54; H18 -0.65 -4.14 2.45; O19 -1.09 -3.79 0.51; O20 0.35 2.30 0.96; Ru(s) 0.12 0.38 -0.06; Ru(s) 1.42 -1.92 -0.13; Ru(s) 2.65 -4.35 -0.08; Ru(s) -0.63 -3.05 -1.44; Ru(s) -1.92 -5.28 -0.74; Ru(s) 1.32 2.65 -0.86; Ru(s) -1.28 2.87 -0.12"}}, "notes": ["Whatever has over nine atoms other than H is in a wider cell than the rest. Each energy is taken against its own cell's clean slab."], "run_times": ["a search for a fragment's poses with the learned potential PET-MAD (119 atoms): 1,112 s on 16 vCPUs (AMD EPYC).", "a search for a step's saddles with the learned potential PET-MAD (120 atoms): 2,691 s on 16 vCPUs (AMD EPYC).", "rev-vdW-DF2 search for a saddle and its ends in our DFT code, with the learned potential PET-MAD choosing the steps, 2 runs (120 atoms): 1,137 to 2,390 s each on 16 vCPUs (AMD EPYC).", "rev-vdW-DF2 relaxation of a slab in our DFT code (100 atoms): 60 s on 16 vCPUs (AMD EPYC).", "rev-vdW-DF2 single point on a slab in our DFT code, with a search for lower electronic states, 3 runs (100 to 120 atoms): 44 to 1,030 s each on 16 vCPUs (AMD EPYC).", "r²SCAN+rVV10 single point on a slab in our DFT code, with a search for lower electronic states, 2 runs (100 to 120 atoms): 226 to 369 s each on 16 vCPUs (AMD EPYC).", "optB88-vdW single point on a slab in our DFT code, with a search for lower electronic states, 2 runs (100 to 120 atoms): 54 to 91 s each on 16 vCPUs (AMD EPYC).", "RPBE single point on a slab in our DFT code, with a search for lower electronic states, 2 runs (100 to 120 atoms): 59 to 79 s each on 16 vCPUs (AMD EPYC, Intel Xeon).", "searches for saddles and their ends with a learned potential, and not DFT (120 atoms): 36 s on one shared H100.", "rev-vdW-DF2 force constants of an adsorbate by finite differences in our DFT code, 4 runs (120 atoms): 1,226 to 1,893 s each on 16 vCPUs (AMD EPYC)."]}